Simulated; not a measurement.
{"formula": "KBrF6", "space_group": "R-3m", "property": "infrared spectrum", "method": {"name": "r²SCAN, from the harmonic vibrations at Γ and the Born charges", "program": "dft", "known_error": "In our tests of r²SCAN on 200 measured infrared and Raman lines of 41 crystals, half of the frequencies were within 1.6% and nine in ten within 7%, soft ones worst, but no intensity was compared with a measurement."}, "notes": ["By symmetry, the optical modes are 2A1g + 3Eg, seen in Raman spectra alone; 3A2u + 4Eu, seen in infrared spectra alone; and A1u + A2g, seen in neither.", "Only a few kinds of bond are examined in naming a mode's motion, so it may also stretch others.", "The lines are at their harmonic, transverse frequencies, and a negative one is imaginary. Stability away from Γ wasn't calculated. Intensities are areas, averaged over directions and for a mole of the formula as it's written. A relative one has the largest as 100, and is null where symmetry forbids the line. Brackets give the direction of the field that is absorbed. Only the main shares of the kinetic energy are given.", "The remaining notes are on the crystal's structure and ground state.", "The gap of a halide in r²SCAN is typically 25 to 35% too narrow, by our tests."], "caution": "Some of these results are doubtful; see the notes after them.", "values": {"infrared_active_lines": 7, "strongest_line_cm-1": null, "as_calculated_for_the_unstable_structure": {"strongest_line_cm-1": 488, "its_intensity_km_per_mol": 1392, "total_intensity_km_per_mol": 2461, "highest_polar_longitudinal_frequency_cm-1": 605, "lines": [{"frequency_cm-1": -42, "symmetry": "A2g", "relative_intensity": null, "raman_active": false, "kinetic_energy": "F 100%", "motion": "turns BrF₆ groups"}, {"frequency_cm-1": 84, "symmetry": "Eg", "relative_intensity": null, "raman_active": true, "kinetic_energy": "F 100%", "motion": "turns BrF₆ groups"}, {"frequency_cm-1": 84, "symmetry": "Eu (⊥ c)", "relative_intensity": 11, "raman_active": false, "kinetic_energy": "K 77%"}, {"frequency_cm-1": 112, "symmetry": "A2u (∥ c)", "relative_intensity": 8, "raman_active": false, "kinetic_energy": "K 81%"}, {"frequency_cm-1": 137, "symmetry": "Eu (⊥ c)", "relative_intensity": 0, "raman_active": false, "kinetic_energy": "F 90%", "motion": "bends BrF₆ groups"}, {"frequency_cm-1": 189, "symmetry": "A1u", "relative_intensity": null, "raman_active": false, "kinetic_energy": "F 100%", "motion": "bends BrF₆ groups"}, {"frequency_cm-1": 199, "symmetry": "Eu (⊥ c)", "relative_intensity": 0, "raman_active": false, "kinetic_energy": "F 95%", "motion": "bends BrF₆ groups"}, {"frequency_cm-1": 203, "symmetry": "A2u (∥ c)", "relative_intensity": 1, "raman_active": false, "kinetic_energy": "F 92%", "motion": "bends BrF₆ groups"}, {"frequency_cm-1": 243, "symmetry": "A1g", "relative_intensity": null, "raman_active": true, "kinetic_energy": "F 100%", "motion": "bends BrF₆ groups"}, {"frequency_cm-1": 246, "symmetry": "Eg", "relative_intensity": null, "raman_active": true, "kinetic_energy": "F 100%", "motion": "bends BrF₆ groups"}, {"frequency_cm-1": 432, "symmetry": "Eg", "relative_intensity": null, "raman_active": true, "kinetic_energy": "F 100%", "motion": "stretches Br–F antisymmetrically"}, {"frequency_cm-1": 470, "symmetry": "A2u (∥ c)", "relative_intensity": 56, "raman_active": false, "kinetic_energy": "Br 54%, F 46%", "motion": "stretches Br–F antisymmetrically"}, {"frequency_cm-1": 488, "symmetry": "Eu (⊥ c)", "relative_intensity": 100, "raman_active": false, "kinetic_energy": "F 53%, Br 47%", "motion": "stretches Br–F antisymmetrically"}, {"frequency_cm-1": 566, "symmetry": "A1g", "relative_intensity": null, "raman_active": true, "kinetic_energy": "F 100%", "motion": "stretches Br–F symmetrically"}]}}, "structure": {"cell": {"a": 7.581, "c": 7.284}, "sites": [["K", "3a", 0, 0, 0], ["Br", "3b", 0, 0, 0.5], ["F", "18h", 0.1149, 0.8851, 0.6538]], "relaxed_in": "r²SCAN", "starting_structure": "a calculated one from the Materials Cloud three-dimensional crystals database, as copied in the data set Massive Atomic Diversity"}, "ground_state": {"method": "r²SCAN", "program": "dft", "energy_above_hull_meV_per_atom": 0, "magnetic_order": "none"}, "notes_on_the_results": {"notes": ["No line or strength counts as a value, since the structure is unstable.", "The Born charges, as means over directions and each element's atoms, are 1.33 for K, 4.50 for Br and −0.97 for F. A line's dipole needn't follow from the mean Born charges, since their principal values run from −2.21 to −0.33 for F.", "An imaginary frequency means that in r²SCAN the crystal would distort along that vibration. Moving the atoms along the vibration at 42i cm⁻¹ would lower the space group to R-3."]}, "run_times": {"this_property": ["r²SCAN DFPT Γ-point phonons, permittivity and Born charges with their ground state (8 atoms, 100 k-points, further k-points of its own for the field's response): 12 s on 16 vCPUs (AMD EPYC)."]}}